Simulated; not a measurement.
{"formula": "Ta3GaSi", "space_group": "Cmmm", "property": "plasma frequency and Fermi velocity", "method": {"name": "r²SCAN", "program": "The DFT code and BoltzTraP2 26.3.1", "known_error": "In our tests on 28 metals, its plasma frequencies missed the measured ones by 13% in the median and were mostly too high, most of all in the magnets Fe and FeSn, at 1.7 and 2.6 times the measured."}, "notes": ["BoltzTraP2 interpolated the bands from 1443 irreducible k-points. The sums over the Fermi surface are at 300 K, without spin–orbit coupling. The plasma frequency is Drude's, unscreened. All electrons are taken to have one mean free path λ, which isn't calculated. Correlations that make electrons heavier are left out."], "structure": {"cell": {"a": 9.516, "b": 9.649, "c": 3.485}, "sites": [["Ta", "4e", 0.25, 0.25, 0], ["Ta", "4h", 0.1663, 0, 0.5], ["Ta", "4j", 0, 0.3182, 0.5], ["Ga", "4g", 0.3731, 0, 0], ["Si", "4i", 0, 0.1251, 0]], "relaxed_in": "r²SCAN", "starting_structure": "a calculated one, made by putting other elements into a structure from the Materials Project or the Crystallography Open Database and relaxing it with the learned potential PET-OMat"}, "values": {"plasma_frequency_eV": 3.12, "rms_fermi_velocity_1e5_m_per_s": 4.46, "resistivity_times_mean_free_path_1e-16_ohm_m2": 24.5, "lowest_plasma_frequency_eV": 2.88, "highest_plasma_frequency_eV": 3.25, "resistivity_times_mean_free_path_along_best_axis_1e-16_ohm_m2": 24.0, "resistivity_times_mean_free_path_along_worst_axis_1e-16_ohm_m2": 25.3}, "ground_state": {"method": "r²SCAN", "program": "dft", "energy_above_hull_meV_per_atom": 22, "magnetic_order": "none"}, "notes_on_the_results": {"notes": ["The plasma frequency is 3.25 eV along b, 3.21 along a and 2.88 along c, with a root mean square of 3.12. On their own k-mesh, these sums have 0.30 states per eV and atom at the Fermi level.", "The resistivity times λ is 24.0 × 10⁻¹⁶ Ω m² along b, 24.2 along a and 25.3 along c, with a harmonic mean of 24.5."]}, "run_times": {"this_property": ["r²SCAN single point with band energies (10 atoms, 256 k-points, bands at 84 k-points): 20 s on 4 vCPUs (AMD EPYC).", "r²SCAN single point with band energies, 6 runs (10 atoms, 256 k-points): from 11 s (bands at 320 k-points) to 33 s (bands at 1,443 k-points) on 16 vCPUs (AMD EPYC), summing to 1.8 min.", "BoltzTraP2, band interpolation and Boltzmann transport, 4 runs (10 atoms): from 4 s (7 bands, 84 irreducible k-points) to 11 s (8 bands, 1,443 irreducible k-points) on 4 vCPUs (Intel Xeon), summing to 24 s.", "Together these used 31 vCPU-minutes."]}}